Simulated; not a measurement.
{"formula": "CeAm2Po3", "space_group": "Immm", "property": "magnetic ground state among collinear orders", "method": {"name": "r²SCAN+rVV10", "program": "dft", "known_error": "On compounds of Ce, Yb and the actinides in our tests, it told rightly whether a magnet has a net moment or is an antiferromagnet in 29 of 41, and gave moments to 30 of 43 that have no magnetic order."}, "notes": ["The moments are spins alone, and a site's is that within a sphere whose radius is about 0.4 of its atom's shortest bond.", "A label such as Po2 counts that element's sites, in the structure's order.", "The values with spin–orbit coupling rest on a further run, with no atom moved and the spins started along c. All the others leave it out. A small change in Ce's spin doesn't show that the coupling matters little.", "One compound that might be among its lowest competing phases, Ce₂Po (structure by analogy, space group Pnma, with 36 atoms in its primitive cell), went uncalculated, so the energy above the hull may be too low.", "Nearly all the compounds of Am and Po from which the hull is built are copies of like elements' compounds, so a missing competing phase is likelier than usual.", "r²SCAN leaves the 4f electron of trivalent Ce at the Fermi level, which can make an insulator a metal. A partly filled 4f shell has several states in r²SCAN, and a calculation can end in one that is up to 0.1 eV per atom above the lowest.", "A partly filled 5f shell has several states in r²SCAN, and a calculation can end in one that is up to 0.1 eV per atom above the lowest, with another gap and another ranking of the magnetic orders. In our tests, r²SCAN's volumes for metals with moments on americium ran from 4 to 15% too large. In our tests against measurement, r²SCAN bound trivalent americium too weakly, by about 0.8 eV for each Am atom, and tetravalent by 0.4. So it can make americium divalent where it really isn't.", "The moments on americium are the spins alone, without the orbital moment. In trivalent americium, the usual kind, the orbital moment cancels the spin, so americium may really have no moment.", "DFT can miss strong correlation in the 5f bands of americium, so the real states at the Fermi level may be quite different.", "r²SCAN+rVV10 can give a metal moments that are too large, or that the real one lacks, and can choose the wrong order.", "The moment on Ce is the spin alone, without the orbital moment, which opposes the spin and is usually larger."], "caution": "Some of these results are doubtful; see the notes after them.", "structure": {"cell": {"a": 4.648, "b": 6.577, "c": 13.973}, "sites": [["Ce", "2a", 0, 0, 0], ["Am", "4i", 0, 0, 0.3329], ["Po", "2d", 0.5, 0, 0.5], ["Po", "4j", 0.5, 0, 0.1671]], "relaxed_in": "r²SCAN+rVV10", "starting_structure": "a guess, made by putting other elements into another crystal's structure, with its cell estimated from like compounds, by learned potentials and a fit to DFT's volumes"}, "values": {"magnetic_order": "antiferromagnetic", "kind_of_order_is_decided_in_this_method": true, "net_moment_μB_per_formula_unit": 0.0, "site_moments_μB": {"Ce": [1.23, -1.23], "Am": [6.7, -6.7], "Po2": [0.06, -0.06]}, "with_spin_orbit": {"sizes_of_spin_moments_μB": {"Ce": 1.24, "Am": 6.51}}, "without_it_on_the_same_k_points": {"sizes_of_spin_moments_μB": {"Ce": 1.22, "Am": 6.69}}, "list_of_orders": [{"order": "the ground state's order (spins opposed in 1/7 of the Am–Am pairs at 4.65 Å and half of the Am–Ce pairs at 4.66 Å)", "energy_meV_per_magnetic_atom": -1.9}, {"order": "parallel spins", "energy_meV_per_magnetic_atom": 0}, {"order": "spins opposed in 3/7 of the Am–Am pairs at 4.65 Å and 2/5 of the Am–Ce pairs at 4.66 Å", "energy_meV_per_magnetic_atom": 3.5}]}, "ground_state": {"method": "r²SCAN+rVV10", "program": "dft", "energy_above_hull_meV_per_atom": 0}, "notes_on_the_results": {"notes": ["By their coarse meshes of k-points, the list's energies can be several meV off.", "Am spins are parallel out to 4.65 Å, and opposed in all of the Am–Am pairs at 4.67 Å and in half at 6.58 Å. Ce spins are parallel out to 6.58 Å, and opposed in 2/3 of the Ce–Ce pairs at 8.06 Å and in none at 9.30 Å. The spins form (001) layers 2.3 Å apart, three up and three down.", "This is the lowest state found from 14 collinear starts. The list's distances and energies, per Ce or Am atom, are from rougher runs with fewer k-points, on the structure relaxed from parallel spins. With the two compared states relaxed and with the full k-points, this state lies 17.4 meV per Ce or Am atom below parallel spins. The list leaves out further states, from +5.2 up.", "In its magnetic order, a distortion shifts atoms by up to 0.01 Å, which is averaged out in the structure that is given."]}}